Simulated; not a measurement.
{"formula": "MgInAlO4", "space_group": "P4_122", "property": "spin–orbit splittings at the band edges", "method": {"name": "r²SCAN with spin–orbit coupling", "program": "dft", "known_error": "In our tests on 11 semiconductors with no atom heavier than tellurium, r²SCAN's split-off energies were typically 5% under the measured ones (in Carrier and Wei, arXiv:cond-mat/0403409), while its gaps are usually too narrow, and its spin splittings have had only one test against measurement (Sakano et al., arXiv:1205.3005)."}, "notes": ["The bands, and so the gap, were made self-consistent with spin–orbit coupling, with no atom moved.", "The remaining notes are on the crystal's structure and ground state.", "The gap in r²SCAN is typically 20 to 30% too narrow, by our tests."], "structure": {"cell": {"a": 6.054, "c": 8.42}, "sites": [["Mg", "4c", 0.2522, 0.2522, 0.375], ["In", "4a", 0, 0.2678, 0], ["Al", "4b", 0.5, 0.2685, 0], ["O", "8d", 0.0363, 0.2739, 0.7435], ["O", "8d", 0.2747, 0.4903, 0.9784]], "relaxed_in": "r²SCAN", "starting_structure": "a calculated one from the Open Quantum Materials Database"}, "values": {"r²SCAN_gap_without_the_coupling_eV": 3.5, "r²SCAN_gap_with_the_coupling_eV": 3.5, "valence_top_at": "Γ", "conduction_bottom_at": "Γ", "valence_spin_splitting_meV": 0, "valence_spin_splitting_coefficient_α_eV_Å": "under 0.05", "conduction_spin_splitting_meV": 0, "conduction_spin_splitting_coefficient_α_eV_Å": "under 0.05"}, "ground_state": {"method": "r²SCAN", "program": "dft", "energy_above_hull_meV_per_atom": 51, "magnetic_order": "none"}, "notes_on_the_results": {"notes": ["Without the coupling, neither edge is a threefold level that lies clear of the other bands, so no split-off energy is given.", "Spins at the valence edge: the band's two branches lie within 1 meV of each other. Near Γ they have no splitting that is linear in k, or one with a coefficient under 0.05 eV Å. The fit gives about 0.005, which is too small to be resolved here.", "Spins at the conduction edge: the band's two branches lie within 1 meV of each other. Near Γ they have no splitting that is linear in k, or one with a coefficient under 0.05 eV Å."]}, "run_times": {"this_property": ["r²SCAN+SOC single point with band energies (28 atoms, 36 k-points, with a search for the band edges over many further k-points): 66 s on 16 vCPUs (AMD EPYC)."]}}